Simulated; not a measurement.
{"formula": "(NH4)2Si(NH3)S3·2NH3", "space_group": "P-1", "property": "Bader charges", "method": {"name": "r²SCAN+rVV10, with Bader's analysis of the density", "program": "our DFT code", "known_error": "In our tests on over 100 crystals, our DFT code's and VASP's mean charges of an element differed by 0.01 e in the median, and by about 0.3 e at most, in perchlorates, where our DFT code's match a calculation with all the electrons."}, "notes": ["Sites are numbered by element in the order of the structure's list, and are given only where an element's atoms differ by 0.05 e or more.", "A Bader charge is not an oxidation state: in a salt it's usually smaller, and in an alloy it also counts how the atoms share the space.", "Our own script averages the atoms' charges, and gives any maximum of the density on a bond between two like atoms of a non-metal or metalloid to those atoms.", "The remaining notes are on the crystal's structure and ground state.", "In a crystal of molecules, the gap in r²SCAN+rVV10 was typically 35 to 45% narrower than by G₀W₀ in our tests."], "values": {"mean_charges_e": {"Si": 2.82, "N": -1.24, "H": 0.45, "S": -1.4}, "charges_of_unlike_sites_e": {"N1": -1.18, "N2": -1.19, "N3": -1.42, "N4": -1.17, "N5": -1.23, "H1": 0.39, "H2": 0.48, "H3": 0.4, "H4": 0.4, "H5": 0.47, "H6": 0.46, "H7": 0.45, "H8": 0.41, "H9": 0.48, "H10": 0.52, "H11": 0.45, "H12": 0.38, "H13": 0.51, "H14": 0.48, "H15": 0.45, "H16": 0.47, "H17": 0.39}, "mean_basin_volumes_Å3": {"Si": 5.2, "N": 17.4, "H": 3.3, "S": 35.3}}, "structure": {"cell": {"a": 6.245, "b": 6.503, "c": 12.783, "alpha": 97.37, "beta": 90.96, "gamma": 93.97}, "sites": [["Si", "2i", 0.1155, 0.1797, 0.1955], ["N", "2i", 0.1575, 0.6567, 0.445], ["N", "2i", 0.233, 0.39, 0.8935], ["N", "2i", 0.2694, 0.9729, 0.12], ["N", "2i", 0.3416, 0.1487, 0.6224], ["N", "2i", 0.37, 0.5935, 0.6334], ["H", "2i", 0.0167, 0.6955, 0.4784], ["H", "2i", 0.0951, 0.4518, 0.8689], ["H", "2i", 0.1939, 0.7657, 0.3963], ["H", "2i", 0.1308, 0.5171, 0.3988], ["H", "2i", 0.226, 0.2304, 0.8691], ["H", "2i", 0.2354, 0.9504, 0.0392], ["H", "2i", 0.2395, 0.8321, 0.1473], ["H", "2i", 0.2063, 0.072, 0.6461], ["H", "2i", 0.2397, 0.4127, 0.9759], ["H", "2i", 0.2989, 0.6239, 0.5614], ["H", "2i", 0.2932, 0.6697, 0.6958], ["H", "2i", 0.341, 0.1137, 0.5424], ["H", "2i", 0.3624, 0.4321, 0.6371], ["H", "2i", 0.368, 0.4639, 0.866], ["H", "2i", 0.4312, 0.0127, 0.1314], ["H", "2i", 0.4723, 0.3448, 0.3614], ["H", "2i", 0.4694, 0.0805, 0.6502], ["S", "2i", 0.1668, 0.1299, 0.3499], ["S", "2i", 0.2015, 0.8868, 0.8614], ["S", "2i", 0.2555, 0.4581, 0.1523]], "relaxed_in": "r²SCAN+rVV10", "starting_structure": "a measured one from the Crystallography Open Database"}, "ground_state": {"method": "r²SCAN+rVV10", "program": "our DFT code", "energy_above_hull_meV_per_atom": 0, "magnetic_order": "none"}, "run_times": {"this_property": ["Our DFT code, r²SCAN+rVV10 single point with Bader charges (52 atoms, 90 k-points): 29 s on 16 vCPUs (AMD EPYC)."]}}